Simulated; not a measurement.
{"formula": "C24H31BN9Tl", "space_group": "R3m", "property": "band gap", "method": {"name": "HSE06, without phonons or spin–orbit coupling, but for the values that name the coupling", "program": "dft", "known_error": "In our tests on crystals of molecules or rare-gas atoms, HSE06's gap was 2 to 4.6 eV narrower than our G₀W₀'s and 3.8 narrower than one measured band gap, though 0.3 above one edge of absorption."}, "notes": ["The change that spin–orbit coupling makes to the gap is from HSE06 made self-consistent with it.", "Coordinates of k are in the reciprocal axes of the conventional cell."], "structure": {"cell": {"a": 16.663, "c": 7.97}, "sites": [["Tl", "3a", 0, 0, -0.0076], ["B", "3a", 0, 0, 0.4485], ["C", "9b", 0.0864, 0.9136, 0.5033], ["C", "9b", 0.1133, 0.8867, 0.2409], ["C", "9b", 0.118, 0.882, 0.9261], ["C", "9b", 0.1273, 0.8727, 0.4123], ["C", "9b", 0.1449, 0.8551, 0.0907], ["C", "9b", 0.1721, 0.8279, 0.4805], ["C", "18c", 0.1007, 0.3514, 0.0964], ["N", "9b", 0.0512, 0.9488, 0.3944], ["N", "9b", 0.0673, 0.9327, 0.2331], ["N", "9b", 0.2091, 0.7909, 0.5379], ["H", "3a", 0, 0, 0.5993], ["H", "9b", 0.0805, 0.9195, 0.6368], ["H", "9b", 0.143, 0.857, 0.8231], ["H", "18c", 0.023, 0.3818, 0.7499], ["H", "18c", 0.0428, 0.1931, 0.9143], ["H", "18c", 0.1167, 0.3907, 0.2131], ["H", "18c", 0.128, 0.4009, -0.0072]], "relaxed_in": "r²SCAN+rVV10", "starting_structure": "a measured one from the Crystallography Open Database"}, "values": {"band_gap_eV": 5.3, "gap_type": "direct", "valence_top_at": "zone-boundary point k = (0, 1, 0.5)", "conduction_bottom_at": "zone-boundary point k = (0, 1, 0.5)", "least_direct_gap_eV": 5.3, "band_gap_with_spin_orbit_eV": 5.29, "least_direct_gap_with_spin_orbit_eV": 5.29}, "ground_state": {"method": "r²SCAN+rVV10", "program": "dft", "energy_above_hull_meV_per_atom": 193, "band_gap_eV": 4.4, "band_gap_with_spin_orbit_eV": 4.4, "magnetic_order": "none"}, "run_times": {"this_property": ["HSE06 single point with band energies, 2 runs (66 atoms): 16 s (5 k-points, bands at 1 k-point) and 3.9 min (3×3×3 k-mesh, bands at 3 k-points) on 16 vCPUs.", "HSE06+SOC single point with band energies (66 atoms, 5 k-points, bands at 1 k-point): 2.1 min on 32 vCPUs (Intel Xeon).", "Together these used 2.2 vCPU-hours."]}}